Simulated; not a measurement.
{"formula": "SrZrO3", "space_group": "R-3", "property": "elastic stiffness", "method": {"name": "r²SCAN, from the stresses under strains of about 1% with the atoms relaxed, at 0 K", "program": "dft", "known_error": "In our tests of r²SCAN on semiconductors and insulators without moments, the bulk modulus was typically 6% from the measured one (167 crystals), and the shear modulus 4%, mostly too high (57)."}, "notes": ["The constants are the independent ones, in Voigt's notation, with x along a and y in the plane of a and b.", "The first three moduli are a polycrystal's, as Hill's means of Reuss's and Voigt's bounds, and they give the sound speeds and the Debye temperature. The hydrostatic bulk modulus is a single crystal's, in the limit of zero pressure. The minimum conductivity is Cahill's estimate of what vibrations alone would carry in the same solid fully disordered, at high temperature, and isn't the crystal's.", "An elastically stable crystal can still have unstable vibrations.", "The remaining notes are on the crystal's structure and ground state.", "The gap in r²SCAN is typically 20 to 30% too narrow, by our tests."], "values": {"bulk_modulus_GPa": 125, "shear_modulus_GPa": 52.2, "young_modulus_GPa": 137, "poisson_ratio": 0.32, "elastically_stable": true, "elastic_constants_GPa": {"C11": 237, "C12": 123, "C13": 72.0, "C33": 159, "C44": 48.5, "C14": 7.7, "C15": 15.3}, "density_g_per_cm3": 5.03, "hydrostatic_bulk_modulus_GPa": 120, "bulk_modulus_bounds_GPa": [120, 130], "shear_modulus_bounds_GPa": [49.1, 55.3], "universal_anisotropy_index": 0.71, "bulk_over_shear_modulus": 2.39, "young_moduli_along_x_y_z_GPa": [152, 152, 130], "linear_compressibilities_along_x_y_z_per_TPa": [1.86, 1.86, 4.61], "longitudinal_sound_speed_km_per_s": 6.22, "transverse_sound_speed_km_per_s": 3.22, "mean_sound_speed_km_per_s": 3.61, "debye_temperature_K": 436, "minimum_lattice_thermal_conductivity_W_per_m_K": 1.2}, "measured": ["Measured on SrZrO3 (Pnma): Poisson's ratio 0.25.", "Measured on SrZrO3 (perovskite, Pnma): Young's modulus 170 GPa.", "Measured on SrZrO3 (Pnma): bulk modulus 157 GPa (powder, quoted from McKnight et al. and Knight and Bull).", "Measured on SrZrO3 (Pnma): density 5.48 g/cm³.", "Measured on SrZrO3 (Pnma): density 5.45 g/cm³."], "structure": {"cell": {"a": 5.689, "c": 16.04}, "sites": [["Sr", "6c", 0, 0, 0.1344], ["Zr", "6c", 0, 0, 0.3471], ["O", "18f", 0.0162, 0.4049, 0.926]], "relaxed_in": "r²SCAN", "starting_structure": "a calculated one from the Open Quantum Materials Database"}, "ground_state": {"method": "r²SCAN", "program": "dft", "energy_above_hull_meV_per_atom": 69, "magnetic_order": "none"}, "notes_on_the_results": {"notes": ["The remaining notes are on the crystal's structure and ground state.", "The crystal lies 69 meV per atom above another structure of this formula, a measured one (COD 1528398) in space group Pnma."]}, "run_times": {"this_property": ["r²SCAN relaxation in a fixed cell for the elastic constants, 4 runs (10 atoms, 5×5×5 k-mesh): from 6 s (5 steps) to 15 s (4 steps) on 16 vCPUs, summing to 49 s.", "r²SCAN relaxation in a fixed cell for the elastic constants (10 atoms, 5×5×5 k-mesh, 1 step): 6 s on 4 vCPUs (AMD EPYC).", "Together these used 13 vCPU-minutes."]}}